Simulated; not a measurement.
{"formula": "BaGdCuTe2Se", "space_group": "Cmcm", "property": "band gap", "method": {"name": "HSE06, without phonons or spin–orbit coupling, but for the values that name the coupling", "program": "dft", "known_error": "In our tests on 80 compounds of Cu or Ag, HSE06 missed the measured gap by 0.35 eV on average, and was usually too narrow."}, "notes": ["That is with the moments along c, and is only an estimate, since a magnet's band edges may be other states in the two methods.", "Coordinates of k are in the reciprocal axes of the conventional cell.", "The remaining notes are on the crystal's structure and ground state.", "r²SCAN+rVV10 can choose the wrong magnetic order, or give one to a crystal that really has none."], "caution": "The crystal's structure or ground state is in some doubt; see the notes after the results.", "values": {"band_gap_eV": 1.23, "gap_type": "indirect", "valence_top_at": "Γ", "conduction_bottom_at": "zone-boundary point k = (0, 1, 0)", "least_direct_gap_eV": 1.69, "least_direct_gap_at": "zone-boundary point k = (0, 1, 0)", "band_gap_with_spin_orbit_eV": 1.07}, "structure": {"cell": {"a": 4.345, "b": 14.678, "c": 10.912}, "sites": [["Ba", "4c", 0, 0.27, 0.25], ["Gd", "4a", 0, 0, 0], ["Cu", "4c", 0, 0.5296, 0.25], ["Te", "8f", 0, 0.3586, 0.5626], ["Se", "4c", 0, 0.9382, 0.25]], "relaxed_in": "r²SCAN+rVV10", "starting_structure": "a calculated one from the Open Quantum Materials Database"}, "ground_state": {"method": "r²SCAN+rVV10", "program": "dft", "energy_above_hull_meV_per_atom": 0, "band_gap_eV": 0.82, "band_gap_with_spin_orbit_eV": 0.66, "magnetic_order": "antiferromagnetic", "kind_of_order_is_decided_in_this_method": false}, "notes_on_the_results": {"notes": ["The gap with spin–orbit coupling is HSE06's, less the 0.16 eV that the coupling takes from the gap in r²SCAN+rVV10 on this structure.", "The remaining notes are on the crystal's structure and ground state.", "The magnetic order is undecided, since the lowest states are too close to rank with confidence.", "The gap depends on the order: in r²SCAN+rVV10 and on the same k-points, another state, with a net moment of 7.0 μB per formula unit, has a gap that is 0.19 eV narrower."]}, "run_times": {"this_property": ["HSE06 single point with band energies (12 atoms, 24 k-points, bands at 4 k-points, spin-polarised): 84 s on 16 vCPUs (Intel Xeon).", "PBEsol+U single point (12 atoms, 10 k-points, spin-polarised): 14 s on 4 vCPUs (Intel Xeon).", "HSE06 single point (12 atoms, 24 k-points, spin-polarised): 64 s on 16 vCPUs (Intel Xeon).", "Together these used 40 vCPU-minutes."]}}